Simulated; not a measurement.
{"film": "amorphous In–Ga oxide (In:Ga = 1:1)", "defect": "one added H", "series": "Added H atoms in amorphous In–Ga oxide (In:Ga = 1:1), from site to site", "method": "Plane-wave PAW DFT in our DFT code, at the one k-point (¼, ¼, ¼) and at the film's own fixed lattice. r²SCAN found the structures, with the middle of a smooth cutoff at 330 eV in the searches and then at 540 eV. HSE06, DD-PBE0 and HISS are single points at those structures, at 510 eV. DD-PBE0 has 1/ε∞ = 0.275 of exact exchange, by the film's calculated ε∞, and HISS is a double range-separated hybrid. An even number of electrons was relaxed without spin, and then tested for a lower magnetic state in r²SCAN, but in the hybrids only at saddles with a narrow gap. \"HSE06, relaxed\" is no single point, but has each structure converged again in HSE06. At each charge DFT relaxed starting structures about the site, and for a full shell that stayed there a learned potential proposed more. The lowest form at the site was taken, which needn't be the lowest in the cell. Where hops were searched, it then settled, step by step, into any lower minimum that it reaches with its electrons kept, either over less than 0.2 eV or, if that minimum is no hop away, by a way no higher than its lowest hop. Values are for the settled form unless they say otherwise. H was searched throughout one sphere, of radius 3.5 Å about an O, so its forms lie at different places. At +1 it's a hydroxyl. At −1 it was searched as H⁻ on metal, and separately as a hydroxyl beside two electrons that metals trap within 4.2 Å of the H, and a level takes the lower of those in each method unless it says otherwise. That second search mostly began by drawing two metals together as the O between them made way. It had no learned potential, hops or settling, so how fast its form arises is unknown, and charge 0 wasn't started from it. A formation energy has the Fermi level at the conduction edge, counts O from ½O₂ and H from ½H₂ at rest, and has Kumagai and Oba's correction for a charge's images. A level (q/q′) is the Fermi level at which those charges tie. Levels are counted from the same method's conduction edge in the perfect cell, with its atoms at rest, so a negative one is in the gap and a positive one in the band. That edge is at Γ, from a 2×2×2 mesh. Electrons that spread over more than a quarter of the atoms are the band's, and give no value. Atoms' shares and charges, lengths and harmonic wavenumbers are r²SCAN's. A free energy adds the ideal gas and three modes for each atom that comes or goes, and no other change in the film's vibrations or edges. To see whether the glass itself had relaxed, each full shell's form was undone, with any missing O put back in the best of up to 25 holes. A form one hop away wasn't, and may include such a gain. It's the end of one of the lowest few hops, and others may end lower. In, Ga and Zn count as bonded to O within 2.65, 2.35 and 2.5 Å, and to H within 2.45, 2.2 and 2.25. A bond to O is broken or made if it passes that by 0.15 Å on both sides. Coordinates are in Å from the O, the vacant site, the H or the middle of two H.", "film's_making": "The film is modelled by 8 cubic, periodic and stoichiometric cells of 180 atoms, with no surface and no hydrogen of their own. A learned potential cooled each from a melt, at 10 K/ps from 1,900 to 700 K, at no pressure. r²SCAN relaxed the cells to zero pressure, though a cube keeps a shear stress of about 1 GPa, and aged them: it put a vacancy (neutral, and +2) or a proton at each O, or a hydride beside each metal atom, relaxed, undid that and relaxed again, and kept any form that was over 0.04 eV lower with no O–O or metal–metal bond. A wider search can still find lower ones. A sputtered or ALD film isn't made so, and its structure may differ.", "known_errors": "At 34 sites r²SCAN's search was repeated with twice the effort and another seed. Of their 60 forms, 49 kept their energy within 0.05 eV. Seven came out lower, by up to 0.4 eV (about 30% of r²SCAN's gap), and four higher, by up to 0.75. Forms in five compositions were relaxed again in cells eight times as large, in r²SCAN at the lower cutoff and with no new search. Some bare vacancies then gave their electrons to the band, and fell by 0.4 to 1.5 eV (30% of r²SCAN's gap or more), so the small cell can hold forms that a film wouldn't. They were all three neutral ones whose filled level lay within 0.3 eV of the conduction edge, three of 13 from there to 0.7, and seven of nine at +1 within 0.6, but none of 13 deeper forms. With electrons kept at the defect, 39 levels moved by 0.05 eV (root mean square; 4% of that gap), and 81 formation energies by 0.06, but 20 others, in which more than five atoms move over 0.5 Å, by 0.18 (15%). At the same structures, 16 r²SCAN levels differed in VASP by 0.04 eV, and 40 formation energies by 0.07 (root mean squares; 3 and 5% of the gap). From each method's conduction edge, 29 levels lay on average 0.57 eV higher in r²SCAN than in the RPA with G₀W₀'s edge, and 0.40 higher in HSE06 (19 and 14% of G₀W₀'s gap). DD-PBE0's and HISS's differed from the RPA's by 2 and 5% of it (root mean squares), though their gaps are 17% wider. Those tests were made before the hydroxyl was searched at −1. With about twice the starts its energy stayed within 0.05 eV at 17 of 24 sites, fell at six, by up to 0.3 eV (about 25% of r²SCAN's gap), and rose at one, by 0.4. A site then also starts from the whole cell's other minima, which lowered about one in eight, by a median of 0.3 eV and up to 1.2. Others may be missed by as much. In cells eight times as large, 20 forms with two electrons trapped beside one H were relaxed again too. Five of the nine whose filled level lay over r²SCAN's conduction edge or within 0.3 eV of it gave them to the band, but none of 11 deeper ones. With their electrons kept, their levels moved by 0.05 eV (root mean square; 3% of r²SCAN's gap). With the hydroxyl, 13 r²SCAN levels differed in VASP by 0.02 eV (2% of the gap), and 11 lay on average 0.57 eV over the RPA's, HSE06's 0.36 over, DD-PBE0's 0.04 under and HISS's 0.06 over (19, 12, 1 and 2% of G₀W₀'s gap). The correction for images puts its whole charge at the H, which by a model of two point charges lowers its level by about 0.02 eV.", "lab_check": "We found no measured thermodynamic level or formation energy of this defect in an amorphous film, so those and their trends with composition are unchecked. r²SCAN and HSE06 make H a shallow donor in crystalline ZnO, In₂O₃ and β-Ga₂O₃, as H or muonium is observed to be, while DD-PBE0 and HISS put its (+1/−1) level 0.3 eV under β-Ga₂O₃'s conduction edge. In dense amorphous InGaZnO₄ each method makes the lowest H⁺ stabler than the lowest H⁻ up to the conduction edge, in all eight cells, and in HSE06 no neutral atom was stable at any of 58 sites, as measured carriers and muons imply. A hydroxyl beside two trapped electrons, which was searched after that check, is stabler than the cell's lowest H⁺ at the edge in one of them in DD-PBE0 and HISS, and in none in r²SCAN or HSE06. With no bar set, H⁻'s filled level there (at the 50 or so sites where it stood out from the valence band) was on average 27% shallower in HSE06 than a measured state that grows with H but may be OH's, and 3 to 6% deeper in HISS and DD-PBE0. Five of hydrogen's harmonic wavenumbers in crystalline ZnO and In₂O₃ were 5.3% from measured ones in r²SCAN (root mean square, with the stretches' anharmonicity taken out), which just misses our bar of 5%. HSE06's gap of amorphous InGaZnO₄ is 21% under measured ones, and DD-PBE0's and HISS's are 8 to 9% over.", "cell": {"atoms": "In36 Ga36 O108", "side_Å": 13.21, "film's_density_g/cm³": 6.02}, "site": "cell 5, site 125, an O that was chosen at random, apart from its cell's others", "cell's_gap_eV": {"r²SCAN": 1.53, "HSE06": 2.55, "DD-PBE0": 3.49, "HISS": 3.51, "HSE06, relaxed": 2.64}, "calculated_static_permittivity_in_the_correction": 12.9, "charges": [{"charge": "+1", "starting_structures": "52, of which 21 went to another place or bonding", "hydrogen_is": "a hydroxyl", "hydrogen": [{"nearest_O_Å": 1.04, "next_O_Å": 1.44, "between_those_O_Å": 2.47, "nearest_O's_metals": "Ga at 1.89 Å (4 O), In at 2.16 Å (5 O), In at 2.61 Å (6 O)", "Bader_charge_e": 0.64}], "from_the_chosen_site_Å": 3.5, "film's_change": {"furthest_move": "O by 0.26 Å"}, "atoms_within_3.5_Å_xyz": "H 0.00 0.00 0.00; O 0.64 0.80 -0.18; O -0.98 -1.06 -0.03; Ga -0.38 2.37 0.14; Ga -1.47 -1.49 1.66; In -2.18 -0.09 -1.70; In 2.64 0.61 0.62; O -0.41 -1.10 -2.53; O -2.06 1.84 -0.40; In 0.04 -2.59 -1.07; In 1.36 0.07 -2.58; O -2.17 0.14 2.34; O -0.10 -1.31 2.92; O 3.06 0.05 -1.39; O -0.42 2.73 1.98", "H's_wavenumbers_cm⁻¹": [2301, 1320, 1152], "formation_energy_eV": {"r²SCAN": -0.88, "HSE06": -0.73, "DD-PBE0": -0.34, "HISS": -0.35, "HSE06, relaxed": -0.69}, "of_which_the_images'_correction_in_r²SCAN_eV": 0.11, "to_add_for_a_free_energy_eV": {"for its H, against 0.05 bar of H₂": {"250 °C": 0.54}}}, {"charge": "0", "searched_without": "any start from the hydroxyl beside trapped electrons, which with one electron may be a form too, and the lowest", "starting_structures": "2, of which 2 gave electrons to the conduction band", "no_form": "r²SCAN found none here, and the hybrids weren't tried."}, {"charge": "−1", "searched_as": "H⁻ on metal", "starting_structures": "45, of which 7 went to another place or bonding and 7 gave electrons to the conduction band", "hydrogen_is": "H on metal", "hydrogen": [{"nearest_O_Å": 2.6, "its_metals": "In at 1.80 Å (5 O), In at 2.12 Å (5 O)", "Bader_charge_e": -0.43}], "from_the_chosen_site_Å": 3.3, "film's_change": {"furthest_move": "O by 0.90 Å", "move_over_0.5_Å": "4 O", "bonds_broken": "1 In–O and 1 Ga–O", "bonds_made": "1 In–O and 2 Ga–O"}, "atoms_within_3.5_Å_xyz": "H 0.00 0.00 0.00; In 1.05 1.42 0.35; In -1.10 -1.38 -1.17; O -2.57 -0.17 -0.35; O 0.90 -2.10 -1.25; O -0.32 2.52 -0.96; O 1.02 -1.95 1.67; O 1.82 1.30 -1.91; O 2.62 0.50 1.43; In -0.15 1.28 -2.78; O -1.58 -0.45 2.61; O -1.16 -2.99 0.18; O 0.39 2.28 2.26; O -1.77 -0.02 -2.74; Ga -2.96 -0.54 1.33; Ga 0.01 -1.33 3.04; Ga 2.75 -1.37 1.35; Ga 0.73 -3.39 0.22", "H's_wavenumbers_cm⁻¹": [1572, 701, 573], "highest_filled_Kohn–Sham_level_with_over_8%_on_H,_where_near_or_over_the_valence_edge_eV": {"r²SCAN": -1.25, "HSE06": -2.16, "DD-PBE0": -3.07, "HISS": -3.01, "HSE06, relaxed": -2.2}, "formation_energy_eV": {"r²SCAN": 1.36, "HSE06": 1.26, "DD-PBE0": 0.85, "HISS": 0.9, "HSE06, relaxed": 1.22}, "of_which_the_images'_correction_in_r²SCAN_eV": 0.07, "to_add_for_a_free_energy_eV": {"for its H, against 0.05 bar of H₂": {"100 °C": 0.29}}}, {"charge": "−1", "searched_as": "a hydroxyl beside two trapped electrons", "starting_structures": "94, of which 42 gave electrons to the conduction band, 4 went to another place or bonding and 1 trapped their charge elsewhere in the film. The structure given was relaxed from a minimum of another search in this cell", "hydrogen_is": "a hydroxyl", "hydrogen": [{"nearest_O_Å": 1.008, "next_O_Å": 1.59, "between_those_O_Å": 2.57, "nearest_O's_metals": "Ga at 1.89 Å (4 O), In at 2.26 Å (5 O), In at 2.44 Å (5 O)", "Bader_charge_e": 0.63}], "trapped_electrons": {"of_the_highest_filled_level": "In with 5 O has 15% (and gains 0.51 e), In with 4 O has 13% (and gains 0.43 e)", "closest_of_those_metals": "In–In at 2.79 Å, against 3.30 in the perfect film"}, "from_the_chosen_site_Å": 3.35, "film's_change": {"furthest_move": "O by 2.64 Å", "move_over_0.5_Å": "11 O, 2 In and 1 Ga", "bonds_broken": "8 In–O and 3 Ga–O", "bonds_made": "6 In–O and 6 Ga–O"}, "atoms_within_3.5_Å_xyz": "H 0.00 0.00 0.00; O 0.61 0.78 -0.15; O -1.02 -1.19 -0.25; Ga -0.44 2.34 0.01; In 1.23 -0.23 -2.28; Ga -1.50 -1.66 1.44; O -2.07 1.72 -0.56; In 2.69 0.48 0.69; In -2.21 -0.18 -1.74; In 0.25 -2.63 -1.24; O -0.11 -1.43 2.67; O -2.18 -0.01 2.11; O 2.98 -0.49 -1.07; O 1.82 1.26 2.42; O -0.54 2.79 1.82", "H's_wavenumbers_cm⁻¹": [2860, 1233, 1001], "trapped_electrons'_Kohn–Sham_level_eV": {"r²SCAN": -0.26, "HSE06": -0.76, "DD-PBE0": -1.57, "HISS": -1.2, "HSE06, relaxed": -0.92}, "formation_energy_eV": {"r²SCAN": 0.93, "HSE06": 0.73, "DD-PBE0": 0.39, "HISS": 0.74, "HSE06, relaxed": 0.66}, "relaxed_at_+1,_in_r²SCAN_at_the_lower_cutoff": {"over_the_form_given_at_+1_eV": 1.27, "film's_furthest_atom_from_its_first_place_Å": 3.33}}], "level_(+1/−1)_from_the_conduction_edge_eV": {"r²SCAN": 0.91, "HSE06": 0.73, "DD-PBE0": 0.36, "HISS": 0.55, "HSE06, relaxed": 0.67}, "that_level_with_each_form_at_−1_eV": {"searched as H⁻ on metal": {"r²SCAN": 1.12, "HSE06": 1.0, "DD-PBE0": 0.59, "HISS": 0.63, "HSE06, relaxed": 0.96}, "searched as a hydroxyl beside two trapped electrons": {"r²SCAN": 0.91, "HSE06": 0.73, "DD-PBE0": 0.36, "HISS": 0.55, "HSE06, relaxed": 0.67}}, "stable_charge_at_the_conduction_edge,_before_any_hop": {"r²SCAN": "+1", "HSE06": "+1", "DD-PBE0": "+1", "HISS": "+1", "HSE06, relaxed": "+1"}, "those_methods_agree_on_it": true, "notes": ["In the first form at −1, the film doesn't go back once the defect is undone, but in r²SCAN stays 0.07 eV over where it began.", "In the second form at −1, in r²SCAN, the highest filled level lies over the conduction edge or within 0.3 eV of it, so in a larger cell the band may take its electrons.", "In the second form at −1, the film doesn't go back once the defect is undone, but in r²SCAN stays 0.78 eV over where it began."], "note_on_the_runs": "A run of rough relaxations has up to four, with the time of all and the steps of the longest.", "run_times": ["rough r²SCAN relaxations of a search, in our DFT code, 31 runs (180 to 181 atoms): 52 to 722 s each on 8 vCPUs (AMD EPYC, Intel Xeon).", "relaxations with a learned potential, and not DFT, 2 runs (181 atoms): 5 to 6 s each on one shared H100.", "r²SCAN relaxation and single point, in our DFT code, 6 runs (180 to 181 atoms): 163 to 366 s each on 8 vCPUs (AMD EPYC, Intel Xeon).", "single points in HSE06, DD-PBE0, HISS, with the search for lower states, in our DFT code, 3 runs (180 to 181 atoms): 39 to 45 s each on one H200.", "HSE06 relaxation and single point, in our DFT code, 3 runs (180 to 181 atoms): 23 to 33 s each on one H200.", "r²SCAN force constants by finite differences, in our DFT code, 3 runs (181 atoms): 214 to 421 s each on 8 vCPUs (AMD EPYC).", "the molecule H₂ in each method, in our DFT code (2 atoms): 149 s on 8 vCPUs (AMD EPYC).", "rough r²SCAN relaxations of a search, in our DFT code, 26 runs (180 to 181 atoms): 110 to 2,815 s each on 4 vCPUs (AMD EPYC, Intel Xeon).", "single points in HSE06, DD-PBE0, HISS, with the search for lower states, in our DFT code (181 atoms): 48 s on one H100.", "HSE06 relaxation and single point, in our DFT code (181 atoms): 25 s on one H100.", "single points in r²SCAN, HSE06, DD-PBE0, HISS, with the search for lower states, in our DFT code (180 atoms): 144 s on one H200.", "single points in HSE06, with the search for lower states, in our DFT code (180 atoms): 40 s on one H200."]}